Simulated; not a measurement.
{"formula": "PbCuVO4(OH)", "space_group": "Pnma", "property": "a calculation that gave no result", "of": {"calculation": "Bader's analysis"}, "method": {"name": "Bader's analysis, for the crystal as relaxed in r²SCAN+U (U = 3 eV on Cu and 1 eV on V)", "program": "dft"}, "notes": ["The remaining notes are on the crystal's structure and ground state.", "In our tests on ten oxides and oxychlorides of divalent Cu, the gap in r²SCAN with a U missed measured ones by 0.4 eV on average, and was from 1.0 too narrow to 0.4 too wide.", "r²SCAN+U can choose the wrong magnetic order, or give one to a crystal that really has none.", "Where Cu is beyond divalent, the gap and the moments can be false: r²SCAN with a U gave both to LaCuO₃, whose films are paramagnetic metals (Wang et al., arXiv:2504.07369, 2025)."], "structure": {"cell": {"a": 7.717, "b": 6.043, "c": 9.233}, "sites": [["Pb", "4c", 0.1374, 0.25, 0.3304], ["Cu", "4a", 0, 0, 0], ["V", "4c", 0.1177, 0.25, 0.6979], ["O", "4c", 0.1391, 0.25, 0.0628], ["O", "4c", 0.2908, 0.25, 0.5853], ["O", "4c", 0.4444, 0.25, 0.9119], ["O", "8d", 0.1141, 0.0058, 0.8019], ["H", "4c", 0.2491, 0.25, 1.0088]], "relaxed_in": "r²SCAN+U (U = 3 eV on Cu and 1 eV on V)", "starting_structure": "a measured one from the Crystallography Open Database"}, "ground_state": {"method": "r²SCAN+U", "program": "dft", "energy_above_hull_meV_per_atom": 0, "magnetic_order": "antiferromagnetic"}, "notes_on_the_results": {"notes": ["The DFT code has no result, since this run didn't finish."]}, "run_times": {"this_calculation": ["r²SCAN+U single point with Bader charges, stopped by an error, 3 runs (36 atoms, 90 k-points, spin-polarised): 3.1 to 6.7 min each on 16 vCPUs (AMD EPYC), summing to 13 min."]}}